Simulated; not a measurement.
{"formula": "SrNi2As2", "space_group": "I4/mmm", "property": "vacancy", "of": {"defect": "Sr vacancy", "charge": 0}, "method": {"name": "r²SCAN supercell, relaxed in a fixed cell", "program": "dft", "known_error": "In 25 pure metals the vacancy's energy was 0.3 eV from the measured one on average and up to 1.1 eV off; no alloy or metallic compound was checked, and of magnetic compounds only two oxides, whose O vacancies were 0.3 and 0.9 eV too high."}, "notes": ["It is in a supercell of 60 atoms that repeats every 11.0 Å.", "In the compound the chemical potential of Sr is at most its element's, and wherever it is lower, the vacancy costs less by as much."], "values": {"formation_energy_with_its_atom_put_in_its_element_eV": 3.38, "the_same_with_no_atom_moved_eV": 3.45, "element_as": "fcc Sr (space group Fm-3m, ferromagnetic in r²SCAN, unlike the real metal; the moments lower that metal by about 8 meV per Sr atom)", "change_of_net_moment_muB": 0.0}, "structure": {"cell": {"a": 4.082, "c": 10.959}, "sites": [["Sr", "2a", 0, 0, 0], ["Ni", "4d", 0, 0.5, 0.25], ["As", "4e", 0, 0, 0.3543]], "relaxed_in": "r²SCAN", "starting_structure": "a calculated one from the Materials Project"}, "ground_state": {"method": "r²SCAN", "program": "dft", "energy_above_hull_meV_per_atom": 0, "magnetic_order": "none"}, "notes_on_the_results": {"notes": ["Relaxing moves the nearest atoms: 10 As by under 0.01 Å on average; 8 Ni by 0.04 Å outwards.", "A learned potential (PET-OMat) gave DFT its first guess, and found no other low minimum by pushing the atoms around this vacancy."]}, "run_times": {"this_property": ["The learned potential PET-OMat, relaxations of a supercell with a vacancy (59 atoms, 1 defect position): 60 s on 16 vCPUs (AMD EPYC).", "r²SCAN relaxation in a fixed cell, 2 runs (16 k-points, 4 steps): 28 s (60 atoms) and 31 s (59 atoms) on 16 vCPUs (AMD EPYC).", "r²SCAN single point, 4 runs (59 atoms): from 21 s (16 k-points) to 80 s (144 k-points) on 16 vCPUs (AMD EPYC), summing to 3.4 min.", "r²SCAN single point, 2 runs (5 atoms): 9 s (192 k-points) and 16 s (1,728 k-points) on 4 vCPUs (AMD EPYC).", "Together these used 88 vCPU-minutes.", "Its runs, timed or not, include those on the perfect crystal, but not any shared ones behind its element's energy."]}}